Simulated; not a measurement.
{"material": "amorphous SiO₂/largely crystalline HfO₂ with an oxide layer of 50% Ca and 50% Pb", "family": "dipole layers between amorphous silica and largely crystalline hafnia", "design": {"dopant": "Ca", "codopant": "Pb", "share": 50}, "added_cations_1e14_per_cm2": {"Ca": 3.63, "Pb": 3.63}, "method": "Learned potentials made this structure. NEP89 quenched the two films, and PET-MAD relaxed them, and then, with every mass set to 25 u, melted the middle of the stack at 5000 K, held it at 3200 K for 4.5 ps, cooled it to 1400 K in 9 ps and then to 100 K, and relaxed it. r²SCAN at 500 eV (PAW, Γ point, dipole correction) then relaxed it for up to 12 steps, towards 0.12 eV/Å. Atoms tagged 0 stayed where the potentials put them, and those tagged 2 moved as one body. The undoped stacks' and crystalline oxides' values were calculated beforehand in the DFT code, with the same PAW files. A threshold shift is the vacuum step of a blank, which is the same stack with a layer of HfO₂, less this stack's.", "check_against_measurements": "This method missed its check: for six elements, differences between mean shifts were 0.32 V off, where 0.25 was allowed and predicting no change gives 0.44. That supports a large change's direction, and not its size. The other quantities are unchecked. No measured shift was compared for Ca. No measured shift was compared for Pb.", "limits": "There is no silicon channel, gate metal or fixed charge, and the layer was put at the interface by hand. The potentials have no explicit long-range electrostatics. PET-MAD's energies favour large dipoles more than r²SCAN's do, so it probably exaggerates differences between layers. The slab's free faces can set its gap. The melt's height is fixed by an assumed volume for each oxide, which the added thickness mostly repeats.", "note": "This is one small glass. Its step scatters from glass to glass by 0.6 to 1.2 V, depending on the layer, so only the mean of many is a prediction. A state's shares are as the DFT code divides it among the atoms, and another division would give other shares.", "zero_of_the_shifts": "The blank only adds HfO₂ to HfO₂, which should shift nothing, yet its vacuum step lies 0.26 ± 0.05 V from that of the stack with no layer, for an unknown cause. So the zero of these shifts is unsure by about that much, and those from the blank were mostly more negative than the measured ones.", "threshold_shift_of_all_cells_V": {"mean": -0.841, "standard_error": 0.073, "cells": 128, "mean_from_the_stack_with_no_layer": -0.576}, "r2SCAN": {"vacuum_step_hafnia_less_silica_eV": -1.669, "slab_gap_eV": 3.201, "highest_filled_state_shares": {"O": 0.95, "Si": 0.04, "Hf": 0.0, "Ca": 0.02, "Pb": 0.0}, "lowest_empty_state_shares": {"O": 0.44, "Si": 0.01, "Hf": 0.14, "Ca": 0.01, "Pb": 0.39}, "threshold_shift_V": -0.717, "largest_force_left_eV_per_angstrom": 0.116, "dopants": {"Ca": {"effective_coordination_number": 4.9, "oxygen_bond_angstrom": 2.373, "share_of_its_oxygens_on_Si": 0.89, "share_of_its_oxygens_on_Hf": 0.37}, "Pb": {"effective_coordination_number": 3.44, "oxygen_bond_angstrom": 2.376, "share_of_its_oxygens_on_Si": 0.64, "share_of_its_oxygens_on_Hf": 0.43}}, "Si_O_Si_bridges": 36, "oxygens_on_one_Si": 24, "O_O_bonds": 0}, "structure_from_the_learned_potentials": {"cell_angstrom": [10.5, 10.5, 29.0], "elements": "O Si Si Si O O O Si O O O Si Si O Si O Si Si Si O Si O O Si O O O Si Si O O O O O Si O O Si O O Si O O O O Si O O Si O O O O Si O Si O O O Si Si O O Si O O O O O O O O Hf O O Hf O O O O Hf O O Hf Hf O Hf O O O Hf O Hf O O O O O Hf O Hf O O O Hf O O Hf O O Hf Hf O O Hf O O O O Hf Hf O O O O Hf O Hf O O Hf O O O Hf O O O Hf O Hf O O Hf Ca Pb O Pb Ca O Pb O Ca O O Pb O O Ca O", "tags": "1110001111100100011011100101100111000101100000110010101100000111001000012121221112122112221111122121211122121111212222112211112222121122222211211111111111111111", "positions_angstrom": [[0.194, 3.747, 18.684], [3.303, 5.226, 13.302], [6.696, 6.87, 9.077], [1.159, 3.825, 5.901], [6.919, 7.622, 5.917], [6.469, 1.469, 6.138], [10.111, 4.315, 9.865], [8.605, 4.597, 10.441], [1.895, 9.997, 17.95], [8.618, 0.862, 12.168], [1.714, 10.082, 10.373], [8.874, 3.632, 6.227], [10.361, 4.846, 8.402], [1.594, 5.506, 20.109], [3.841, 4.795, 5.705], [1.033, 4.197, 7.488], [7.846, 0.888, 6.816], [9.447, 1.934, 11.313], [3.326, 10.333, 10.065], [4.77, 3.497, 5.306], [8.502, 6.874, 12.503], [9.968, 0.915, 10.105], [3.664, 10.402, 13.387], [8.081, 8.376, 6.801], [1.217, 0.791, 8.138], [8.968, 5.426, 11.78], [1.856, 8.238, 7.319], [4.712, 9.64, 12.446], [0.533, 10.478, 9.323], [8.982, 2.022, 6.52], [10.392, 9.069, 8.771], [1.85, 5.884, 13.044], [5.974, 7.276, 10.497], [9.471, 6.732, 13.814], [2.26, 1.358, 7.035], [3.602, 4.779, 7.304], [3.718, 9.927, 8.529], [4.929, 1.75, 17.923], [2.317, 4.683, 5.113], [8.258, 3.052, 10.84], [0.232, 5.282, 19.242], [7.567, 8.204, 8.36], [1.594, 2.268, 5.887], [10.159, 4.002, 5.275], [4.715, 6.122, 5.384], [6.066, 3.047, 6.189], [4.11, 9.263, 10.98], [3.773, 5.649, 14.818], [0.318, 7.854, 7.794], [0.245, 6.421, 8.568], [4.485, 5.71, 12.223], [8.157, 9.908, 6.26], [9.083, 1.502, 15.101], [4.162, 3.597, 8.247], [1.241, 8.174, 15.755], [5.585, 6.894, 12.071], [7.372, 3.883, 5.665], [3.384, 2.216, 7.848], [7.768, 0.681, 8.401], [3.17, 9.232, 7.152], [5.41, 7.195, 6.393], [4.063, 4.005, 9.769], [7.603, 5.55, 9.552], [0.031, 0.842, 15.602], [5.585, 6.609, 7.908], [2.811, 0.039, 6.259], [3.578, 1.288, 10.703], [9.612, 7.793, 6.674], [8.996, 4.578, 7.549], [4.389, 8.449, 6.461], [5.712, 3.369, 7.761], [6.314, 2.412, 13.969], [4.23, 10.495, 23.458], [4.697, 0.288, 18.64], [5.702, 10.496, 22.074], [2.888, 10.344, 19.669], [2.937, 8.753, 23.831], [8.222, 6.995, 21.879], [7.737, 3.904, 18.234], [4.408, 6.107, 18.828], [3.584, 6.106, 16.823], [8.226, 3.496, 21.88], [5.504, 5.129, 16.678], [4.23, 3.496, 23.461], [6.814, 5.249, 22.365], [7.13, 10.173, 15.281], [8.293, 10.385, 19.766], [5.697, 6.997, 22.071], [0.131, 1.745, 23.882], [0.13, 8.747, 23.884], [5.733, 8.645, 18.512], [9.432, 5.186, 20.222], [0.573, 8.541, 17.647], [9.926, 10.123, 16.573], [2.569, 4.474, 17.257], [2.977, 10.497, 21.873], [5.378, 8.745, 23.887], [1.717, 8.723, 20.242], [9.482, 3.496, 23.462], [8.626, 8.17, 11.622], [1.564, 5.25, 22.36], [4.251, 8.66, 19.826], [3.305, 3.576, 13.226], [4.936, 3.038, 18.908], [1.567, 1.748, 22.358], [0.446, 6.999, 22.069], [5.052, 8.13, 12.984], [6.817, 1.746, 22.367], [6.127, 10.416, 12.251], [1.078, 0.372, 14.469], [2.96, 7.075, 19.816], [5.955, 4.727, 18.659], [5.702, 3.497, 22.074], [6.882, 5.479, 20.267], [1.566, 8.748, 22.357], [0.451, 10.498, 22.068], [0.129, 5.247, 23.884], [5.375, 5.247, 23.887], [0.146, 2.622, 12.124], [1.874, 2.722, 17.913], [9.48, 6.997, 23.461], [8.228, 10.49, 21.881], [7.192, 9.979, 18.088], [0.786, 1.984, 16.486], [4.879, 7.957, 16.784], [8.413, 6.989, 19.716], [2.975, 3.498, 21.877], [9.485, 10.494, 23.46], [8.188, 5.249, 23.835], [8.191, 1.748, 23.836], [7.286, 0.831, 13.668], [2.935, 5.252, 23.83], [9.512, 8.823, 19.237], [2.076, 1.683, 19.71], [6.816, 8.746, 22.364], [2.97, 7.006, 21.875], [0.45, 3.499, 22.069], [2.938, 1.749, 23.83], [4.227, 6.998, 23.459], [5.379, 1.746, 23.887], [8.701, 3.134, 19.664], [9.09, 1.354, 18.581], [8.188, 8.746, 23.837], [7.935, 0.766, 16.728], [7.839, 9.924, 10.223], [6.73, 6.952, 15.823], [2.256, 7.269, 17.935], [0.799, 8.102, 13.568], [0.074, 4.623, 13.188], [6.229, 1.831, 16.953], [3.03, 9.922, 15.679], [6.941, 6.446, 12.857], [4.811, 3.316, 15.264], [7.056, 8.667, 20.243], [3.617, 1.938, 16.938], [5.095, 2.907, 11.298], [7.329, 1.718, 20.302], [10.22, 6.566, 18.358], [2.142, 1.495, 12.629], [7.106, 7.062, 18.151]]}, "structure_after_r2SCAN": {"cell_angstrom": [10.5, 10.5, 29.0], "elements": "O Si Si Si O O O Si O O O Si Si O Si O Si Si Si O Si O O Si O O O Si Si O O O O O Si O O Si O O Si O O O O Si O O Si O O O O Si O Si O O O Si Si O O Si O O O O O O O O Hf O O Hf O O O O Hf O O Hf Hf O Hf O O O Hf O Hf O O O O O Hf O Hf O O O Hf O O Hf O O Hf Hf O O Hf O O O O Hf Hf O O O O Hf O Hf O O Hf O O O Hf O O O Hf O Hf O O Hf Ca Pb O Pb Ca O Pb O Ca O O Pb O O Ca O", "tags": "1110001111100100011011100101100111000101100000110010101100000111001000012121221112122112221111122121211122121111212222112211112222121122222211211111111111111111", "positions_angstrom": [[0.249, 3.644, 18.484], [3.254, 5.166, 13.17], [6.696, 6.874, 9.069], [1.159, 3.825, 5.901], [6.919, 7.622, 5.917], [6.469, 1.469, 6.138], [10.101, 4.325, 9.866], [8.582, 4.562, 10.42], [1.964, 9.91, 17.74], [8.685, 0.783, 12.072], [1.706, 10.091, 10.373], [8.874, 3.632, 6.227], [10.361, 4.846, 8.402], [1.654, 5.412, 19.901], [3.841, 4.795, 5.705], [1.033, 4.197, 7.488], [7.846, 0.888, 6.816], [9.455, 1.926, 11.249], [3.318, 10.331, 10.053], [4.77, 3.497, 5.306], [8.445, 6.801, 12.459], [9.987, 0.958, 10.027], [3.819, 10.542, 13.338], [8.081, 8.376, 6.801], [1.217, 0.791, 8.138], [8.899, 5.326, 11.807], [1.856, 8.238, 7.319], [4.762, 9.664, 12.388], [0.536, 10.475, 9.308], [8.982, 2.022, 6.52], [10.392, 9.069, 8.771], [1.74, 5.697, 12.986], [5.954, 7.31, 10.465], [9.386, 6.701, 13.792], [2.26, 1.358, 7.035], [3.602, 4.779, 7.304], [3.718, 9.927, 8.529], [4.975, 1.658, 17.714], [2.317, 4.683, 5.113], [8.244, 3.005, 10.772], [0.298, 5.18, 19.032], [7.567, 8.204, 8.36], [1.594, 2.268, 5.887], [10.159, 4.002, 5.275], [4.715, 6.122, 5.384], [6.066, 3.047, 6.189], [4.07, 9.251, 10.977], [3.763, 5.622, 14.658], [0.318, 7.854, 7.794], [0.245, 6.421, 8.568], [4.373, 5.776, 12.096], [8.157, 9.908, 6.26], [9.139, 1.442, 14.926], [4.162, 3.597, 8.247], [1.224, 8.059, 15.573], [5.522, 6.912, 12.015], [7.372, 3.883, 5.665], [3.384, 2.216, 7.848], [7.768, 0.681, 8.401], [3.17, 9.232, 7.152], [5.41, 7.195, 6.393], [4.066, 4.013, 9.765], [7.586, 5.549, 9.559], [0.082, 0.756, 15.408], [5.585, 6.609, 7.908], [2.811, 0.039, 6.259], [3.592, 1.287, 10.661], [9.612, 7.793, 6.674], [8.996, 4.578, 7.549], [4.389, 8.449, 6.461], [5.712, 3.369, 7.761], [6.447, 2.404, 13.826], [4.31, 10.399, 23.245], [4.761, 0.195, 18.429], [5.782, 10.4, 21.86], [2.958, 10.246, 19.461], [3.018, 8.656, 23.617], [8.303, 6.898, 21.665], [7.792, 3.794, 18.002], [4.459, 5.979, 18.651], [3.635, 6.021, 16.645], [8.306, 3.399, 21.667], [5.546, 5.035, 16.473], [4.31, 3.399, 23.247], [6.894, 5.152, 22.151], [7.184, 10.114, 15.134], [8.388, 10.303, 19.565], [5.778, 6.9, 21.858], [0.211, 1.649, 23.668], [0.211, 8.65, 23.67], [5.811, 8.58, 18.322], [9.504, 5.097, 20.02], [0.624, 8.453, 17.456], [9.985, 10.058, 16.394], [2.617, 4.375, 17.073], [3.057, 10.4, 21.659], [5.458, 8.648, 23.673], [1.784, 8.632, 20.03], [9.562, 3.399, 23.248], [8.608, 8.074, 11.553], [1.644, 5.154, 22.146], [4.317, 8.566, 19.618], [3.393, 3.524, 13.096], [4.982, 2.94, 18.705], [1.648, 1.651, 22.144], [0.526, 6.903, 21.855], [5.05, 8.152, 12.962], [6.898, 1.649, 22.153], [6.196, 10.369, 12.102], [1.11, 0.263, 14.272], [3.026, 6.981, 19.609], [6.009, 4.623, 18.439], [5.782, 3.4, 21.86], [6.962, 5.35, 20.045], [1.646, 8.652, 22.143], [0.531, 10.401, 21.854], [0.209, 5.151, 23.67], [5.456, 5.151, 23.673], [0.118, 2.625, 12.101], [1.927, 2.623, 17.716], [9.56, 6.9, 23.247], [8.308, 10.393, 21.667], [7.276, 9.912, 17.898], [0.851, 1.913, 16.261], [4.926, 7.877, 16.617], [8.479, 6.891, 19.504], [3.055, 3.402, 21.663], [9.565, 10.397, 23.246], [8.269, 5.152, 23.621], [8.271, 1.652, 23.622], [7.34, 0.78, 13.535], [3.015, 5.156, 23.617], [9.575, 8.721, 19.032], [2.142, 1.583, 19.51], [6.896, 8.65, 22.15], [3.051, 6.909, 21.661], [0.53, 3.402, 21.855], [3.019, 1.653, 23.616], [4.307, 6.902, 23.246], [5.459, 1.649, 23.673], [8.748, 3.067, 19.462], [9.19, 1.274, 18.408], [8.269, 8.649, 23.623], [7.994, 0.727, 16.565], [7.869, 9.893, 10.193], [6.777, 6.898, 15.608], [2.319, 7.191, 17.74], [0.778, 7.978, 13.402], [-0.078, 4.519, 13.329], [6.269, 1.753, 16.746], [3.084, 9.816, 15.52], [6.866, 6.4, 12.792], [4.863, 3.229, 15.075], [7.13, 8.58, 20.037], [3.662, 1.833, 16.733], [5.127, 2.883, 11.248], [7.388, 1.625, 20.084], [10.282, 6.459, 18.143], [2.151, 1.495, 12.529], [7.164, 6.976, 17.958]]}, "run_times": ["melt and quench of 2 cells with the learned potential PET-MAD, 64 runs (160 atoms): 2,418 to 5,605 s each on 4 vCPUs (AMD EPYC, Intel Xeon).", "r²SCAN relaxation, 128 runs (160 atoms): 101 to 1,026 s each on 16 vCPUs (AMD EPYC, Intel Xeon).", "HSE06 single point, 4 runs (160 atoms): 413 to 654 s each on 16 vCPUs (AMD EPYC)."]}